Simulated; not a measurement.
{"formula": "Ba2MgSi2O7", "space_group": "P-42_1m", "property": "point defect", "of": {"defect": "Li on Mg's site"}, "method": {"name": "r²SCAN supercell at one k-point, searched from several starting structures in PBEsol, corrected for its size, and set against HSE06's band edges", "program": "VASP 6.6.1, with our DFT code for the band edges and the permittivity, and pydefect 0.10.1 for the correction", "known_error": "Twenty-four acceptors' levels were 0.26 eV from measured ones on average, and mostly too deep, and localised holes were up to 0.8 eV too deep; formation energies were 0.5 eV off for Schottky and Frenkel pairs, nearly all in halides, and a like calculation of neutral oxygen vacancies was 0.8 eV off."}, "notes": ["Charges from +1 to −1 were calculated, in a supercell of 48 atoms whose images lie 9.8 Å apart. There, at one mean-value k-point, away from Γ, VASP relaxed nine defect structures with PBEsol, and then, with r²SCAN, the best at each charge that the defect held. A relaxation stops, often at its first step in the second functional, once it is predicted to gain under 4 meV more in the first or 8 meV in the second, and that gain is counted. One that runs out of steps may have up to 50 meV left. The size correction (after Kumagai and Oba) uses a static permittivity of 7.4 to 8.0 by axis.", "The remaining notes are on the crystal's structure and ground state.", "The gap in r²SCAN is typically 20 to 30% too narrow, by our tests."], "caution": "Some of these results are doubtful; see the notes after them.", "structure": {"cell": {"a": 8.214, "c": 5.424}, "sites": [["Ba", "4e", 0.1648, 0.6648, 0.4899], ["Mg", "2a", 0, 0, 0], ["Si", "4e", 0.3629, 0.8629, 0.0448], ["O", "2c", 0, 0.5, 0.8616], ["O", "4e", 0.3593, 0.8593, 0.7487], ["O", "8f", 0.0778, 0.1944, 0.8226]], "relaxed_in": "r²SCAN", "starting_structure": "a calculated one from the Materials Project"}, "values": {"host_band_gap_eV": 6.27, "stable_charges": [0, -1], "further_charges_may_be_stable": true, "transition_levels": [{"charges": "0/-1", "above_valence_band_eV": 1.81, "below_conduction_band_eV": 4.46, "kind": "hole localised at the defect"}], "formation_energy_with_fermi_level_at_valence_band_top_eV": {"0": 1.52, "-1": 3.33}, "formation_energy_with_fermi_level_in_mid_gap_eV": 0.2, "growth_for_these_energies": {"favours_the_defect": "most", "chemical_potentials_from_elements_at_0_K_eV": {"Li": -2.86, "Mg": -5.12}, "in_equilibrium_with": ["O₂ gas at 1000 K and 1 bar", "solid BaSiO₃ from the Materials Project", "solid Ba₂SiO₄ from the Materials Project", "solid Li₂SiO₃ from the Materials Project"]}, "unpaired_electrons": {"0": 1, "-1": 0}, "capture_of_a_carrier": {"charge_before": 0, "captures": "electron", "zero_phonon_line_eV": 4.46, "relaxation_energy_eV": 1.31, "mean_phonon_energy_meV": 69, "huang_rhys_factor": 18.9, "classical_barrier_to_nonradiative_capture_eV": 1.9, "emission_peak_if_radiative_eV": 3.15, "emission_width_at_300_K_eV": 0.76}}, "ground_state": {"method": "r²SCAN", "program": "our DFT code", "energy_above_hull_meV_per_atom": 0, "magnetic_order": "none"}, "notes_on_the_results": {"notes": ["Aligned by the mean electrostatic potential, HSE06's valence-band top lies 0.81 eV below r²SCAN's, and its conduction-band bottom 0.29 eV above r²SCAN's, whose gap is 5.17 eV with the supercell's settings. Unless it is said below, a deep level stays put while those edges move, so its depth changes by that edge's shift.", "At the level (0/−1) the hole is localised on a single O (one with 2 Ba, 1 Li and 1 Si neighbours). Its energy is taken from the orbital that it empties, in the distorted cell with that orbital filled, since r²SCAN would spread it out, and moves with the valence-band top from r²SCAN to HSE06. It isn't known whether the defect can turn positive, since no starting structure put a second hole into the first one's distortion.", "At a charge of −1, it has 4 O at 2.00 to 2.03 Å, where Mg had 4 O at 1.97 Å. At a charge of 0 the defect has the localised hole. 75% of its orbital is on one O, with 18% in all on two more O nearby. The first O's bond to Si, of 1.62 Å, lengthens by 0.06 Å, its bond to Li, of 2.00 Å, lengthens by 0.13 Å, and its 2 bonds to Ba, of 2.68 to 2.84 Å, lengthen by 0.22 Å.", "At a charge of 0 the defect can capture an electron from the conduction-band bottom, which frees 4.46 eV. The atoms then move, by 3.1 amu^½ Å in mass-weighted distance, and give 1.31 eV to phonons, so the emission peaks at 3.15 eV. Of that relaxation, 0.44 eV is the correction for the cell's size, mostly for the ions' polarisation beyond it. The motion and its forces are only those within the cell. By the forces that set off that motion, the phonons' mean energy is 69 meV, and so the Huang–Rhys factor is 19. That makes the band 0.71 eV wide at half its height in the cold, and 0.76 eV at 300 K. The two states' parabolas cross 1.9 eV up, which is the classical barrier to capture without light. Any error in HSE06's gap passes into these energies. Stiff modes rule the phonons' mean energy, so the Huang–Rhys factor is a lower bound. In our tests in GaN, this method's emission peaks were 0.15 to 0.9 eV too low.", "By this method a hole also traps itself in the perfect crystal, by 0.83 eV, so no more than the rest of its depth binds it to the defect.", "With the Fermi level at the valence-band top, the formation energy is 2.84 eV at a charge of +1. By these runs that charge is never stable, and in a larger cell the defect may not keep it.", "O₂ is taken as no richer than at 1000 K and 1 bar, and all else is at 0 K. With the Fermi level less than 2.93 eV below the conduction-band bottom its energy is below zero, so it would form until it had pushed the Fermi level back.", "Only the nearest neighbours are listed, so longer bonds may be left out. HSE06 often makes so wide a gap too narrow, by a few tenths of an eV or, in the widest, by over 2 eV, so levels may lie further from one edge or both than is given, and one just inside the true gap may be missed. The edges' error also passes into the formation energies of charged states, and of those with a shallow or localised carrier."]}, "run_times": {"this_property": ["Our DFT code, r²SCAN single point (24 atoms, 24 k-points): 11 s on 4 vCPUs (AMD EPYC).", "Our DFT code, HSE06 single point with band energies (24 atoms, 16 k-points, bands at 1 k-point): 58 s on 16 vCPUs (AMD EPYC).", "Our DFT code, r²SCAN single point with band energies (24 atoms, 54 k-points, bands at 4 k-points): 17 s on 4 vCPUs (AMD EPYC).", "Our DFT code, r²SCAN DFPT Γ-point phonons, permittivity and Born charges with their ground state (24 atoms, 24 k-points, further k-points of its own for the field's response): 50 s on 16 vCPUs (AMD EPYC).", "pydefect, finite-size charge corrections, 11 runs: 2 s each on 4 vCPUs (AMD EPYC), summing to 22 s.", "Its runs, timed or not, include those on the perfect crystal, and any on an element, but not those behind its hull of competing phases."]}}